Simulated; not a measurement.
{"material": "amorphous B₅₆La₃₇Si₇ oxide", "nominal_atomic_percent": {"B": 22.09, "La": 14.6, "O": 60.55, "Si": 2.76}, "how_its_cells_were_made": "The learned potential PET-MAD-S 1.6 cooled 6 melts of about 100 atoms (starting temperature 3500 to 4200 K) at 95 to 110 K/ps, with its pressure corrected to DFT's, to 45% of their starting temperature, and then to 300 K in a few ps. VASP, in r²SCAN+rVV10 without spin, then relaxed each glass's atoms and volume at 0 K. Springs kept the hot anions from pairing. So fast a quench leaves more disorder than a real glass has, and the composition may really crystallise or unmix.", "caution": "Some of these results are doubtful; see the notes after them.", "cell": "Number 6 of 6. One cell's values scatter about the glass's.", "atoms_in_the_cell": {"B": 22, "La": 14, "O": 60, "Si": 3}, "structure": {"method": "A learned potential's quench, last relaxed in r²SCAN+rVV10 by our DFT code.", "cubic_cell_side_angstrom": 10.976, "positions_angstrom": {"B": [[9.53, 10.64, 7.23], [2.46, 4.54, 0.5], [7.64, 8.28, 4.95], [3.4, 1.82, 6.86], [7.94, 10.42, 3.71], [5.78, 2.92, 4.34], [7.93, 4.34, 10.68], [0.53, 0.76, 2.61], [0.17, 2.76, 4.17], [6.95, 8.25, 7.33], [4.98, 10.02, 1.55], [2.14, 4.82, 7.56], [8.55, 8.28, 2.71], [8.61, 10.8, 9.37], [6.92, 10.81, 0.26], [6.33, 5.51, 1.15], [6.94, 4.88, 3.45], [8.68, 1.75, 8.03], [2.02, 3.55, 5.63], [0.83, 9.74, 6.54], [4.64, 5.5, 5.26], [10.52, 6.44, 7.05]], "La": [[4.76, 10.31, 8.84], [2.68, 7.7, 6.33], [2.98, 0.34, 4.24], [4.98, 2.32, 1.38], [7.34, 4.86, 6.91], [10.07, 5.6, 4.28], [3.5, 6.64, 2.0], [10.34, 4.35, 9.17], [0.33, 8.87, 1.76], [1.52, 7.72, 9.68], [8.86, 7.67, 10.14], [4.81, 6.17, 9.18], [8.76, 2.36, 2.06], [6.43, 0.6, 5.84]], "O": [[2.34, 8.24, 0.87], [2.47, 2.27, 5.87], [0.97, 3.75, 4.78], [7.82, 10.19, 10.32], [10.52, 6.81, 8.37], [1.6, 9.7, 5.4], [4.65, 1.85, 10.1], [1.11, 4.14, 0.67], [8.67, 3.06, 7.83], [5.75, 10.02, 0.34], [6.82, 7.39, 8.41], [6.46, 3.55, 3.23], [4.87, 1.99, 3.97], [1.31, 3.95, 8.1], [9.16, 9.97, 8.4], [8.82, 0.84, 6.95], [8.07, 5.37, 9.8], [3.69, 7.85, 4.15], [6.2, 3.1, 5.61], [3.86, 2.71, 7.76], [7.06, 1.0, 0.85], [8.77, 1.17, 9.29], [0.89, 1.76, 3.55], [8.69, 7.75, 4.0], [7.84, 9.76, 4.94], [9.01, 7.65, 1.63], [9.65, 5.39, 6.73], [2.76, 5.66, 10.74], [3.42, 4.03, 1.31], [5.53, 6.34, 0.46], [7.73, 0.76, 3.69], [4.34, 5.11, 4.1], [3.8, 0.54, 6.76], [7.76, 7.77, 6.3], [1.49, 10.78, 2.5], [1.31, 9.21, 7.68], [6.35, 9.48, 7.33], [10.69, 6.13, 10.91], [10.54, 10.32, 6.41], [7.69, 5.16, 4.5], [8.17, 9.62, 2.59], [9.85, 2.97, 4.16], [6.14, 1.33, 8.1], [6.84, 4.31, 0.63], [0.4, 6.87, 6.06], [5.1, 8.85, 2.28], [4.28, 0.1, 1.93], [10.73, 8.92, 10.63], [2.56, 4.66, 6.21], [5.81, 4.0, 8.74], [6.61, 5.79, 2.46], [4.94, 10.11, 4.65], [8.86, 3.38, 10.81], [6.36, 7.9, 4.41], [3.82, 8.29, 8.63], [5.0, 5.97, 6.39], [0.88, 6.29, 2.4], [10.36, 0.72, 1.93], [2.58, 6.0, 8.09], [9.88, 4.64, 2.09]], "Si": [[5.2, 2.51, 8.72], [0.11, 5.34, 1.29], [5.06, 8.69, 3.94]]}}, "density": {"method": "The volume that VASP's r²SCAN+rVV10 gave after the learned potential's quench.", "known_error": "It was 4% from the measured density (root mean square) in 45 oxide glasses and dense films.", "g_per_cm3": 4.05}, "thermal_conductivity": {"method": "Calculated by the harmonic theory of Allen and Feldman, in r²SCAN+rVV10 without spin, by our plane-wave PAW DFT code. That relaxed the cell's atoms again at its volume, to 0.003 eV/Å, and found its force constants by perturbation theory, at 500 eV and Γ. They were interpolated to 4×4×4 wavevectors, with the long-ranged forces of the Born charges. A mode's diffusivity sums its couplings to the others by the heat flux, and we gave that sum's delta function a Gaussian's standard deviation of 1.4 meV, which is four spacings of the lower half of the modes. The modes have Bose–Einstein statistics, and the structure is frozen at every temperature. Anharmonicity, the long free paths of sound waves, any electrons' heat and a film's interfaces are left out.", "known_error": "It usually reads low, and it failed its check on films. For about 55 bulk oxide glasses at room temperature, it gave a median 0.8 of the measured value, and 0.65 to 1.1 for eight in ten. About a quarter of those were measured as diffusivities, which we multiplied by our own heat capacities. For 19 oxide and nitride films the median was 0.8 too, but that range was 0.5 to 1.6, and it predicted the changes between one laboratory's films no better than assuming none. In–Zn and In–Ga–Zn oxides read 0.45 to 0.75, and no oxide of Hf or Zr could be checked. Other temperatures are nearly unchecked, and the cold values can be much lower still, as Si₃N₄'s was at 100 K.", "at_300_k_w_per_m_k": 0.475, "along_x_y_and_z_at_300_k_w_per_m_k": [0.47, 0.43, 0.527], "by_temperature_w_per_m_k": {"100 K": 0.301, "150 K": 0.378, "200 K": 0.424, "250 K": 0.454, "300 K": 0.475, "400 K": 0.505, "500 K": 0.526, "600 K": 0.54}}, "dielectric_response": {"method": "Perturbation theory in r²SCAN+rVV10 by our DFT code, on a shifted 2×2×2 mesh, with the ions' part from the harmonic modes at Γ. One soft mode can dominate that part in a cell.", "known_error": "These weren't themselves checked against measurements. In 356 oxide cells both constants were a median 2% above those of a method in VASP, whose static constant erred by about 25% against measured oxides. That one was 1.6 to 1.8 times too high for five of nine films with much La or Zr, and only 0.4 to 0.6 of the four highest measured constants, those of Nb₂O₅, SrTa₂O₆, LaLuO₃ and a bismuth borate.", "electronic_dielectric_constant": 3.04, "static_dielectric_constant": 10.0, "mean_born_charges_e": {"B": 2.22, "La": 3.99, "O": -1.9, "Si": 3.09}}, "notes_on_the_results": {"caution": ["In this cell, as last relaxed in r²SCAN+rVV10 by our DFT code, boron has only two neighbours within 2 Å at 1 of 22 sites. The learned potential's fast quench often leaves such atoms, which a real glass needn't have. In r²SCAN+rVV10, cells with them typically have a harmonic mode at 1,800 to 2,100 cm⁻¹, which cells without them lack."]}, "run_times": ["r²SCAN+rVV10 relaxation, perturbation theory with a field and Allen–Feldman sums in our DFT code (99 atoms): 480 s on 16 vCPUs (AMD EPYC)."]}